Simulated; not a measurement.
{"molecule": "SiCl2(OH2)", "what": "The cross section and rate for the ionisation of aquadichlorosilicon by electrons, with its polarisability, in the gas", "formula": "H2Cl2OSi", "ligands": {"OH2": "aqua"}, "about": "Each species is calculated as one molecule in vacuum, in its lowest form found. Molecules are chosen to fill series, and some have never been made.", "series": ["The ions of MCl2(OH2), in the gas", "The ions of SiCl2L (L neutral), in the gas"], "method": {"structure": "The lowest form found of the neutral, a singlet, from starts that the learned potential OrbMol-v2 proposed. It was relaxed in ωB97X-D3(BJ), in PySCF.", "cross_section": "The binary-encounter-Bethe (BEB) model of Kim and Rudd (Phys. Rev. A 50, 3954), a formula with no fitted constant, on the binding and kinetic energies of Hartree–Fock orbitals from PySCF 2.15.1. Those are in def2-TZVP. The level with the largest share (94%) of the orbital that ωB97X-D3(BJ)'s ion lacks is moved to ωB97M-V's vertical ionisation energy, as is any that lies above that, and the others keep Hartree–Fock's energies, which are often too deep. The rates depend strongly on those levels, so they're rougher than the peak. It's the total over all the ions that a collision gives, but leaves out excitation followed by autoionisation. Orbitals of like energies are listed together. Atoms beyond Ne have that basis uncontracted, and SBKJC core potentials, after Huo and Kim (Chem. Phys. Lett. 319, 576). Ionisation from those cores is left out.", "on_G₀W₀'s_levels": "The same sum, on ωB97X-D3(BJ)'s orbitals in that basis, with their binding energies from PySCF's G₀W₀ (density-fitted, by analytic continuation), and with no level moved. Each estimates a band of the photoelectron spectrum, without spin–orbit coupling, though beyond about 20 eV a real band often breaks up into satellites. Levels that DFT puts deeper than 40 eV only keep DFT's energies, and are marked so. A level's make-up is Löwdin's, in the free atoms' orbitals.", "dipole_and_polarisability": "ωB97M-V without its VV10 term, in PySCF, with all electrons in x2c-TZVPPall and diffuse functions. The polarisability is the electronic part alone, from the dipole in small static fields."}, "checks_against_measurements": ["On 13 measured peak cross sections of main-group molecules (etchants, CO2 and halides of Si, Ga, Ge and Sn), BEB on Hartree–Fock's levels is off by a mean of 1.54 Å² (20.6%), and it misses the limits that were set beforehand (20% in values, 50% in their differences, and 85% of those with the right sign). Its mean signed error is -9.8%, and its largest is 3.71 Å². Its differences between related molecules are 38% off, and 10 of the 11 that are clearly not zero have the right sign. On those 13, BEB on G₀W₀'s levels is off by 22.7%, and misses the limits too. On 7 more (alcohols, oxides of nitrogen and C2H2), which are too few to judge, the two are off by 12.5% and 20.6%, or 16.1% and 19.5% with a rough value for SiMe4.", "The rates, and the cross sections away from the peak, aren't checked.", "On 240 measured photoelectron bands up to 20 eV, of 50 small closed-shell molecules with no metal (matched in order), G₀W₀ is off by a mean of 0.24 eV (1.6%) and at most 1.0 eV, which passes the limit of 3% that was set beforehand. On 58 measured first bands of closed shells, many with heavy atoms, G₀W₀ is off by a mean of 0.15 eV (1.3%) and at most 0.5 eV, which passes the limit of 3% that was set beforehand. Radicals' aren't checked.", "On 16 measured polarisabilities (of hydrides, halides, three metallocenes and OsO4), ωB97M-V is off by a mean of 0.31 Å³ (3.6%), which passes the limit of 6% that was set beforehand, as do its trends. It had no case like this one, so this counts as unchecked."], "vertical_ionisation_energy_eV": {"ωB97M-V": 9.22, "PBE0-D3(BJ)": 9.06, "r²SCAN-D4": 8.92, "B2GP-PLYP-D3(BJ)": 9.13, "CCSD(T)": 9.25}, "Hartree–Fock_orbitals_[binding_eV,kinetic_eV,electrons]": [[9.3, 17.9, 2, "moved to the ionisation energy"], [12.0, 24.5, 2], [12.6, 23.7, 2], [12.9, 26.2, 2], [13.5, 20.7, 2], [14.3, 22.4, 2], [16.2, 35.8, 2], [18.1, 50.0, 2], [19.9, 42.2, 2], [22.3, 49.3, 2], [29.2, 14.8, 2], [29.9, 13.5, 2], [39.7, 71.2, 2], [562.4, 794.4, 2]], "BEB_cross_section_Å²": {"10 eV": 0.171, "12 eV": 0.618, "15 eV": 2.03, "20 eV": 4.71, "30 eV": 8.34, "50 eV": 11.2, "70 eV": 11.6, "100 eV": 11.1, "200 eV": 8.65, "500 eV": 4.99, "1000 eV": 3.0}, "its_peak": {"eV": 70, "Å²": 11.6}, "BEB_rate_coefficient_for_Maxwellian_electrons_m³_per_s": {"kT = 2 eV": {"value": 3.7e-16, "with_the_methods'_highest_and_lowest_ionisation_energies": [3.6e-16, 4.3e-16]}, "kT = 3 eV": {"value": 2.8e-15, "with_the_methods'_highest_and_lowest_ionisation_energies": [2.8e-15, 3.1e-15]}, "kT = 5 eV": {"value": 1.7e-14, "with_the_methods'_highest_and_lowest_ionisation_energies": [1.7e-14, 1.8e-14]}, "kT = 10 eV": {"value": 8.5e-14, "with_the_methods'_highest_and_lowest_ionisation_energies": [8.5e-14, 8.8e-14]}}, "on_G₀W₀'s_levels": {"G₀W₀_levels_[binding_eV,kinetic_eV,electrons,make-up]": [[9.3, 19.4, 2, "35% Si 3s, 32% Cl 3p"], [11.3, 24.7, 2, "99% Cl 3p"], [11.8, 24.1, 2, "98% Cl 3p"], [12.1, 29.3, 2, "83% Cl 3p"], [12.6, 20.9, 2, "86% Cl 3p"], [13.5, 22.4, 2, "83% Cl 3p"], [14.8, 42.7, 2, "54% O 2p, 30% Cl 3p"], [16.4, 46.6, 2, "55% O 2p, 22% Cl 3p"], [18.1, 36.4, 2, "51% O 2p, 21% Si 3s"], [20.9, 50.1, 2, "70% O 2p, 26% H 1s"], [24.6, 14.9, 2, "88% Cl 3s"], [25.2, 13.6, 2, "80% Cl 3s"], [34.6, 71.5, 2, "70% O 2s, 23% H 1s"], [525.7, 793.8, 2, "100% O 1s", "DFT's"]], "BEB_cross_section_Å²": {"10 eV": 0.147, "12 eV": 0.663, "15 eV": 2.46, "20 eV": 5.48, "30 eV": 9.49, "50 eV": 12.5, "70 eV": 12.9, "100 eV": 12.3, "200 eV": 9.48, "500 eV": 5.43, "1000 eV": 3.26}, "its_peak": {"eV": 68, "Å²": 12.9}, "BEB_rate_coefficient_for_Maxwellian_electrons_m³_per_s": {"kT = 2 eV": 4.1e-16, "kT = 3 eV": 3.2e-15, "kT = 5 eV": 2e-14, "kT = 10 eV": 9.7e-14}, "agreement": "Its first level, at 9.29 eV, is 1% above ωB97M-V's vertical ionisation energy. Its peak is 11% above that on Hartree–Fock's levels, and its rate at kT = 3 eV is 15% above theirs."}, "in_ωB97M-V": {"dipole_moment_D": 3.13, "mean_polarisability_Å³": 10.2}, "atoms_in_ωB97X-D3(BJ)_Å": "Si 0.000 0.000 0.000; Cl 1.724 1.234 0.240; Cl -1.098 1.187 -1.392; O 0.969 -0.875 -1.649; H 0.516 -0.517 -2.428; H 1.862 -0.497 -1.648", "run_times": ["ωB97X-D3(BJ) relaxations of a neutral species, with its vibrations, and its single points in four functionals and with spin–orbit coupling, and its ions at that structure, its Hartree–Fock orbitals and its dipole in small fields, in PySCF (6 atoms): 149 s on 4 vCPUs (AMD EPYC).", "ωB97X-D3(BJ) single points of a neutral and its cation, with the neutral's Hartree–Fock orbitals and G0W0 levels, in PySCF (6 atoms): 38 s on 4 vCPUs (Intel Xeon)."]}